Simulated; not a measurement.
{"formula": "BaCdAsF", "space_group": "P4/nmm", "property": "effective masses", "method": {"name": "r²SCAN without spin–orbit coupling or phonons, as the bare bands' conductivity masses, averaged over each edge's carriers at 300 K", "program": "The DFT code and BoltzTraP2 26.3.1", "known_error": "In our tests against HSE06 with spin–orbit coupling, r²SCAN's mean masses were 8% off for the electrons of 12 semiconductors and 13% off for the holes of nine, which were mostly too light."}, "notes": ["A carrier's mass is the harmonic mean over directions.", "The distance to the next band is the least at one k-point, among the states within 0.1 eV of the edge.", "Spin–orbit coupling splits a degenerate valence top, and can make the holes' density-of-states mass lighter.", "Values are capped at 50 mₑ. A heavier mass is only rough, and the interpolation's noise can make it far too light.", "The remaining notes are on the crystal's structure and ground state.", "The gap in r²SCAN is typically 20 to 30% too narrow, by our tests."], "structure": {"origin_choice": 2, "cell": {"a": 4.426, "c": 9.58}, "sites": [["Ba", "2c", 0.25, 0.25, 0.3467], ["Cd", "2a", 0.75, 0.25, 0], ["As", "2c", 0.25, 0.25, 0.8237], ["F", "2b", 0.75, 0.25, 0.5]], "relaxed_in": "r²SCAN", "starting_structure": "a calculated one from the Materials Project"}, "values": {"electron_mass_mₑ": 0.27, "electron_masses_by_direction_mₑ": {"in the ab plane": 0.19, "along c": 1.6}, "electron_density_of_states_mass_mₑ": 0.37, "effective_density_of_conduction_states_at_300_K_per_cm3": 5.7e+18, "conduction_bottom_at": "Γ", "distance_to_the_next_conduction_band_eV": 0.32, "hole_mass_mₑ": 0.56, "hole_masses_by_direction_mₑ": {"in the ab plane": 0.37, "along c": "over 50"}, "hole_density_of_states_mass_mₑ": 2.6, "effective_density_of_valence_states_at_300_K_per_cm3": 1.1e+20, "valence_top_at": "Γ", "distance_to_the_next_valence_band_eV": 0.0}, "ground_state": {"method": "r²SCAN", "program": "dft", "energy_above_hull_meV_per_atom": 0, "magnetic_order": "none"}, "notes_on_the_results": {"notes": ["Holes, whose edge lies at Γ: 0.37 mₑ in the ab plane and 60 along c, with a harmonic mean of 0.56. Their density-of-states mass, with all bands and valleys, is 2.60 mₑ. Two bands meet at the edge."]}, "run_times": {"this_property": ["r²SCAN single point with band energies, 3 runs (8 atoms, 75 k-points): from 7 s (bands at 1 k-point) to 13 s (bands at 111 k-points) on 4 vCPUs (AMD EPYC), summing to 28 s.", "r²SCAN single point with band energies, 4 runs (8 atoms, 75 k-points): from 8 s (bands at 247 k-points) to 10 s (bands at 320 k-points) on 16 vCPUs (AMD EPYC), summing to 36 s.", "BoltzTraP2, band interpolation and Boltzmann transport (8 atoms, 4 bands, 621 irreducible k-points): 24 s on 4 vCPUs (AMD EPYC).", "Together these used 13 vCPU-minutes."]}}